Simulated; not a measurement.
{"formula": "SrAgP", "space_group": "P6_3/mmc", "property": "core-level shift in X-ray photoemission", "of": {"line": "Sr 3d", "reference": "strontium, in space group 225"}, "method": {"name": "r²SCAN without spin–orbit coupling, with a core electron taken out of one atom in a supercell of 108 atoms, and the valence electrons relaxed (ΔSCF). Our own script subtracts the reference crystal's result", "program": "VASP 6.6.1, with our DFT code and pydefect 0.10.1 for a charged supercell's images", "known_error": "In our tests on 31 lines of mostly covalent crystals with a gap and no oxygen or halogen, it missed the measured shifts by 0.3 eV on average, usually too high, and by about 0.9 in diamond, AlN and ZnS, while in ionic oxides most shifts were about 1 eV too high."}, "notes": ["The hole leaves the supercell charged. The screening part includes a correction of +0.13 eV for its periodic images, with the electrons' permittivity of 8.0 to 12.5 that our DFT code gives in r²SCAN.", "Counted from the valence band's top, as the known error's measurements of such crystals are too, a shift tells as much of that top as of the atom's charge. Counted from the Fermi level, as most spectra are, the line would lie higher by up to that top's real distance from the conduction band. The top is r²SCAN's, whose error differs between kinds of state, so a small shift between two crystals with unlike tops may be the functional's.", "A positive shift is a higher binding energy than the reference's. The initial-state part is from the level's depth in the ground state, and the screening part is positive where the hole is screened less well than in the reference. Satellites, vibrations and surfaces are left out.", "The level's depth is from the crystal's own cell, and the screening part from two runs of the supercell with the same settings, with the hole and without. There the hole's atom is a species of its own, and the others may have softer PAW files.", "The reference was calculated at its measured structure."], "values": {"binding_energy_from_the_valence_band_top_eV": 133.92, "binding_energy_shift_eV": -0.28, "initial_state_part_eV": -0.95, "screening_part_eV": 0.67, "counted_from": "the valence band's top", "reference_counted_from": "the Fermi level"}, "structure": {"cell": {"a": 4.407, "c": 8.318}, "sites": [["Sr", "2a", 0, 0, 0], ["Ag", "2c", "1/3", "2/3", 0.25], ["P", "2d", "1/3", "2/3", 0.75]], "relaxed_in": "r²SCAN", "starting_structure": "a measured one from the Crystallography Open Database"}, "ground_state": {"method": "r²SCAN", "program": "our DFT code", "energy_above_hull_meV_per_atom": 0, "magnetic_order": "none"}, "notes_on_the_results": {"notes": ["The remaining notes are on the crystal's structure and ground state.", "At its size, the gap in r²SCAN is typically 20 to 40% too narrow, by our tests, and can be under half the real one."]}, "run_times": {"this_property": ["Our DFT code, r²SCAN DFPT permittivity and Born charges with their ground state (6 atoms, 320 k-points, 600-point non-uniform k-mesh for the field's response in a reduced basis): 1.7 min on 16 vCPUs (AMD EPYC).", "pydefect, image-charge correction: 2 s on 4 vCPUs (AMD EPYC).", "Its runs, timed or not, include those on its reference."]}}